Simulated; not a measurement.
{"material": "amorphous Ga₀.₈Si₀.₂O₁.₃₇N₀.₁₅ on GaN", "family": "amorphous insulators on GaN and silicon carbide", "design": {"channel": "GaN", "host": "Ga", "guest": "Si", "share": 0.2, "nitrogen": 0.1}, "what": "one periodic stack of amorphous Ga₀.₈Si₀.₂O₁.₃₇N₀.₁₅ and GaN(0001), with two interfaces", "formula": "Ga160H18N128O77Si10", "method": "Quenched from the melt with the learned potential PET-MAD, and partly relaxed in r²SCAN with the channel's inner planes held. The barriers use this stack's line-up, HSE06 edges for the channel, and dielectric-dependent PBE0 edges for the vibrating glass. The channel is two mirrored halves, whose backs are capped with hydrogen and face each other across a gap.", "check_against_measurements": {"summary": "Barriers for holes were compared with 18 photoemission values from three groups, mostly of simple oxides on GaN. A change of insulator within one group's values was 0.63 eV off, against 1.03 eV for predicting no change, but among the metal oxides alone it was hardly better than predicting no change. Barriers for electrons failed the same check (1.6 eV off, no better than no change), and oxynitrides, the interface's own dipole and the other properties are unchecked.", "properties": {"barrier for holes": {"bar": "missed, with an error in a change of 0.63 eV, where 0.5 was allowed and predicting no change gives 1.03", "least_change_taken_as_resolved": "0.65 eV"}}, "failed": {"barrier for electrons": "an error in a change of 1.63 eV, against a bar of 0.50 and 1.60 for predicting no change"}}, "known_limit": "Against 12 measured cases on GaN and SiC, ten of this method's conduction edges were within about 0.8 eV, as often high as low. MgO's was about 3 eV too low, and that of an oxide of Al and Ti 1.5 eV too high. So a change in the barrier for electrons between insulators was no better than predicting none.", "caveats": ["By our own rule, a cell is partly crystallised if its cations' strongest Bragg peak is over half a perfect crystal's. Glassy ones have 0.15 to 0.4 of it, and some lie between.", "The hybrid's gaps of these glasses can miss those of real films by about 2 eV either way. Silica's is 9.9 eV against a measured 8.9 (Afanas'ev and Stesmans, 2000), and MgO's barriers on GaN are 2.3 eV for holes and 0.1 for electrons, against a measured 1.2 and 2.8 (Supardan and colleagues, 2019)."], "against_photoemission": "This very pair wasn't compared. In the check's Ga₂O₃ on GaN, the insulator's conduction edge over the channel's valence edge is 0.38 eV below one group's measured value, and the barrier for holes is within 0.1 eV of one group's measured value. Nitrogen moves the valence edge, and this design may miss by another amount.", "quench_ps": 13.8, "partly_crystallised": false, "strongest_bragg_peak_of_the_cations": 0.203, "barriers_ev": {"electrons": 0.936, "holes": 1.016}, "r2scan_gap_at_one_k_point_ev": 1.718, "largest_force_left_ev_angstrom": 0.06, "structure_from_learned_potential": {"lattice_angstrom": [[9.567, 5.524, 0.0], [-9.567, 5.524, 0.0], [0.0, 0.0, 48.162]], "sites_fractional": [["Ga", 0.9942, 0.4938, 0.5831], ["Ga", 0.1663, 0.8346, 0.5822], ["Ga", 0.9932, 0.9894, 0.5813], ["Ga", 0.1604, 0.3279, 0.5813], ["Ga", 0.3339, 0.6641, 0.5829], ["Ga", 0.3283, 0.1642, 0.5847], ["Ga", 0.4914, 0.4941, 0.5819], ["Ga", 0.6623, 0.8279, 0.5821], ["Ga", 0.4998, 0.9945, 0.5813], ["Ga", 0.6594, 0.3224, 0.5818], ["Ga", 0.821, 0.6544, 0.582], ["Ga", 0.8331, 0.1635, 0.5819], ["N", 0.1641, 0.6636, 0.5712], ["N", 0.3339, 0.0, 0.5694], ["N", 0.1594, 0.1593, 0.5696], ["N", 0.3264, 0.4952, 0.5688], ["N", 0.4965, 0.8266, 0.5683], ["N", 0.4957, 0.3296, 0.5693], ["N", 0.6603, 0.6606, 0.569], ["N", 0.8302, 0.9943, 0.5688], ["N", 0.6658, 0.1608, 0.568], ["N", 0.8279, 0.4921, 0.5694], ["N", 0.9917, 0.8218, 0.5693], ["N", 0.9973, 0.3321, 0.5686], ["Ga", 0.1666, 0.6661, 0.5294], ["Ga", 0.334, 0.0009, 0.5289], ["Ga", 0.1664, 0.1658, 0.5288], ["Ga", 0.3327, 0.4998, 0.5285], ["Ga", 0.4996, 0.8325, 0.5283], ["Ga", 0.4993, 0.3326, 0.5289], ["Ga", 0.6659, 0.6661, 0.5285], ["Ga", 0.8329, 0.9994, 0.5285], ["Ga", 0.6668, 0.166, 0.5282], ["Ga", 0.8327, 0.4987, 0.5287], ["Ga", 0.9988, 0.8316, 0.5286], ["Ga", 0.9995, 0.3333, 0.5284], ["N", 0.0, 0.5, 0.5153], ["N", 0.1667, 0.8333, 0.5153], ["N", 0.0, 0.0, 0.5153], ["N", 0.1667, 0.3333, 0.5153], ["N", 0.3333, 0.6667, 0.5153], ["N", 0.3333, 0.1667, 0.5153], ["N", 0.5, 0.5, 0.5153], ["N", 0.6667, 0.8333, 0.5153], ["N", 0.5, 0.0, 0.5153], ["N", 0.6667, 0.3333, 0.5153], ["N", 0.8333, 0.6667, 0.5153], ["N", 0.8333, 0.1667, 0.5153], ["Ga", 0.0, 0.5, 0.4747], ["Ga", 0.1667, 0.8333, 0.4747], ["Ga", 0.0, 0.0, 0.4747], ["Ga", 0.1667, 0.3333, 0.4747], ["Ga", 0.3333, 0.6667, 0.4747], ["Ga", 0.3333, 0.1667, 0.4747], ["Ga", 0.5, 0.5, 0.4747], ["Ga", 0.6667, 0.8333, 0.4747], ["Ga", 0.5, 0.0, 0.4747], ["Ga", 0.6667, 0.3333, 0.4747], ["Ga", 0.8333, 0.6667, 0.4747], ["Ga", 0.8333, 0.1667, 0.4747], ["N", 0.1667, 0.6667, 0.4614], ["N", 0.3333, 1.0, 0.4614], ["N", 0.1667, 0.1667, 0.4614], ["N", 0.3333, 0.5, 0.4614], ["N", 0.5, 0.8333, 0.4614], ["N", 0.5, 0.3333, 0.4614], ["N", 0.6667, 0.6667, 0.4614], ["N", 0.8333, 1.0, 0.4614], ["N", 0.6667, 0.1667, 0.4614], ["N", 0.8333, 0.5, 0.4614], ["N", 0.0, 0.8333, 0.4614], ["N", 1.0, 0.3333, 0.4614], ["Ga", 0.1667, 0.6667, 0.4208], ["Ga", 0.3333, 1.0, 0.4208], ["Ga", 0.1667, 0.1667, 0.4208], ["Ga", 0.3333, 0.5, 0.4208], ["Ga", 0.5, 0.8333, 0.4208], ["Ga", 0.5, 0.3333, 0.4208], ["Ga", 0.6667, 0.6667, 0.4208], ["Ga", 0.8333, 1.0, 0.4208], ["Ga", 0.6667, 0.1667, 0.4208], ["Ga", 0.8333, 0.5, 0.4208], ["Ga", 0.0, 0.8333, 0.4208], ["Ga", 1.0, 0.3333, 0.4208], ["N", 0.0, 0.5, 0.4075], ["N", 0.1667, 0.8333, 0.4075], ["N", 0.0, 0.0, 0.4075], ["N", 0.1667, 0.3333, 0.4075], ["N", 0.3333, 0.6667, 0.4075], ["N", 0.3333, 0.1667, 0.4075], ["N", 0.5, 0.5, 0.4075], ["N", 0.6667, 0.8333, 0.4075], ["N", 0.5, 0.0, 0.4075], ["N", 0.6667, 0.3333, 0.4075], ["N", 0.8333, 0.6667, 0.4075], ["N", 0.8333, 0.1667, 0.4075], ["Ga", 0.0, 0.5, 0.3669], ["Ga", 0.1667, 0.8333, 0.3669], ["Ga", 0.0, 0.0, 0.3669], ["Ga", 0.1667, 0.3333, 0.3669], ["Ga", 0.3333, 0.6667, 0.3669], ["Ga", 0.3333, 0.1667, 0.3669], ["Ga", 0.5, 0.5, 0.3669], ["Ga", 0.6667, 0.8333, 0.3669], ["Ga", 0.5, 0.0, 0.3669], ["Ga", 0.6667, 0.3333, 0.3669], ["Ga", 0.8333, 0.6667, 0.3669], ["Ga", 0.8333, 0.1667, 0.3669], ["N", 0.1667, 0.6667, 0.3536], ["N", 0.3333, 1.0, 0.3536], ["N", 0.1667, 0.1667, 0.3536], ["N", 0.3333, 0.5, 0.3536], ["N", 0.5, 0.8333, 0.3536], ["N", 0.5, 0.3333, 0.3536], ["N", 0.6667, 0.6667, 0.3536], ["N", 0.8333, 1.0, 0.3536], ["N", 0.6667, 0.1667, 0.3536], ["N", 0.8333, 0.5, 0.3536], ["N", 0.0, 0.8333, 0.3536], ["N", 1.0, 0.3333, 0.3536], ["H", 0.3333, 1.0, 0.3324], ["H", 0.1667, 0.1667, 0.3324], ["H", 0.3333, 0.5, 0.3324], ["H", 0.5, 0.8333, 0.3324], ["H", 0.6667, 0.6667, 0.3324], ["H", 0.6667, 0.1667, 0.3324], ["H", 0.8333, 0.5, 0.3324], ["H", 0.0, 0.8333, 0.3324], ["H", 1.0, 0.3333, 0.3324], ["Ga", 0.0061, 0.5054, 0.0011], ["Ga", 0.1696, 0.8423, 0.9981], ["Ga", 0.0033, 0.0097, 0.0001], ["Ga", 0.172, 0.3377, 0.0016], ["Ga", 0.3351, 0.6693, 0.002], ["Ga", 0.3409, 0.172, 0.9998], ["Ga", 0.5068, 0.5051, 0.0012], ["Ga", 0.665, 0.8361, 0.001], ["Ga", 0.5026, 0.002, 0.9999], ["Ga", 0.6731, 0.338, 0.0015], ["Ga", 0.8363, 0.6761, 0.9977], ["Ga", 0.8402, 0.1728, 0.0017], ["N", 0.1676, 0.6757, 0.0132], ["N", 0.3367, 0.0034, 0.0126], ["N", 0.174, 0.1713, 0.0133], ["N", 0.3404, 0.5043, 0.0146], ["N", 0.5006, 0.8365, 0.0141], ["N", 0.5052, 0.3359, 0.014], ["N", 0.6728, 0.6747, 0.0136], ["N", 0.8336, 0.0025, 0.0135], ["N", 0.6692, 0.1684, 0.0134], ["N", 0.8395, 0.5095, 0.0123], ["N", 0.0038, 0.8408, 0.0123], ["N", 0.005, 0.3396, 0.015], ["Ga", 0.1665, 0.6684, 0.0539], ["Ga", 0.3334, 1.0, 0.0535], ["Ga", 0.1679, 0.1672, 0.0539], ["Ga", 0.3346, 0.5005, 0.0544], ["Ga", 0.5002, 0.8338, 0.0543], ["Ga", 0.5002, 0.3334, 0.0542], ["Ga", 0.668, 0.6678, 0.0539], ["Ga", 0.8335, 0.9999, 0.054], ["Ga", 0.6666, 0.1665, 0.054], ["Ga", 0.8346, 0.5022, 0.0535], ["Ga", 0.0006, 0.8339, 0.0531], ["Ga", 0.0008, 0.3343, 0.0547], ["N", 0.0, 0.5, 0.0672], ["N", 0.1667, 0.8333, 0.0672], ["N", 0.0, 0.0, 0.0672], ["N", 0.1667, 0.3333, 0.0672], ["N", 0.3333, 0.6667, 0.0672], ["N", 0.3333, 0.1667, 0.0672], ["N", 0.5, 0.5, 0.0672], ["N", 0.6667, 0.8333, 0.0672], ["N", 0.5, 0.0, 0.0672], ["N", 0.6667, 0.3333, 0.0672], ["N", 0.8333, 0.6667, 0.0672], ["N", 0.8333, 0.1667, 0.0672], ["Ga", 0.0, 0.5, 0.1078], ["Ga", 0.1667, 0.8333, 0.1078], ["Ga", 0.0, 0.0, 0.1078], ["Ga", 0.1667, 0.3333, 0.1078], ["Ga", 0.3333, 0.6667, 0.1078], ["Ga", 0.3333, 0.1667, 0.1078], ["Ga", 0.5, 0.5, 0.1078], ["Ga", 0.6667, 0.8333, 0.1078], ["Ga", 0.5, 0.0, 0.1078], ["Ga", 0.6667, 0.3333, 0.1078], ["Ga", 0.8333, 0.6667, 0.1078], ["Ga", 0.8333, 0.1667, 0.1078], ["N", 0.1667, 0.6667, 0.1211], ["N", 0.3333, 1.0, 0.1211], ["N", 0.1667, 0.1667, 0.1211], ["N", 0.3333, 0.5, 0.1211], ["N", 0.5, 0.8333, 0.1211], ["N", 0.5, 0.3333, 0.1211], ["N", 0.6667, 0.6667, 0.1211], ["N", 0.8333, 1.0, 0.1211], ["N", 0.6667, 0.1667, 0.1211], ["N", 0.8333, 0.5, 0.1211], ["N", 0.0, 0.8333, 0.1211], ["N", 1.0, 0.3333, 0.1211], ["Ga", 0.1667, 0.6667, 0.1618], ["Ga", 0.3333, 1.0, 0.1618], ["Ga", 0.1667, 0.1667, 0.1618], ["Ga", 0.3333, 0.5, 0.1618], ["Ga", 0.5, 0.8333, 0.1618], ["Ga", 0.5, 0.3333, 0.1618], ["Ga", 0.6667, 0.6667, 0.1618], ["Ga", 0.8333, 1.0, 0.1618], ["Ga", 0.6667, 0.1667, 0.1618], ["Ga", 0.8333, 0.5, 0.1618], ["Ga", 0.0, 0.8333, 0.1618], ["Ga", 1.0, 0.3333, 0.1618], ["N", 0.0, 0.5, 0.1751], ["N", 0.1667, 0.8333, 0.1751], ["N", 0.0, 0.0, 0.1751], ["N", 0.1667, 0.3333, 0.1751], ["N", 0.3333, 0.6667, 0.1751], ["N", 0.3333, 0.1667, 0.1751], ["N", 0.5, 0.5, 0.1751], ["N", 0.6667, 0.8333, 0.1751], ["N", 0.5, 0.0, 0.1751], ["N", 0.6667, 0.3333, 0.1751], ["N", 0.8333, 0.6667, 0.1751], ["N", 0.8333, 0.1667, 0.1751], ["Ga", 0.0, 0.5, 0.2157], ["Ga", 0.1667, 0.8333, 0.2157], ["Ga", 0.0, 0.0, 0.2157], ["Ga", 0.1667, 0.3333, 0.2157], ["Ga", 0.3333, 0.6667, 0.2157], ["Ga", 0.3333, 0.1667, 0.2157], ["Ga", 0.5, 0.5, 0.2157], ["Ga", 0.6667, 0.8333, 0.2157], ["Ga", 0.5, 0.0, 0.2157], ["Ga", 0.6667, 0.3333, 0.2157], ["Ga", 0.8333, 0.6667, 0.2157], ["Ga", 0.8333, 0.1667, 0.2157], ["N", 0.1667, 0.6667, 0.229], ["N", 0.3333, 1.0, 0.229], ["N", 0.1667, 0.1667, 0.229], ["N", 0.3333, 0.5, 0.229], ["N", 0.5, 0.8333, 0.229], ["N", 0.5, 0.3333, 0.229], ["N", 0.6667, 0.6667, 0.229], ["N", 0.8333, 1.0, 0.229], ["N", 0.6667, 0.1667, 0.229], ["N", 0.8333, 0.5, 0.229], ["N", 0.0, 0.8333, 0.229], ["N", 1.0, 0.3333, 0.229], ["H", 0.3333, 1.0, 0.2502], ["H", 0.1667, 0.1667, 0.2502], ["H", 0.3333, 0.5, 0.2502], ["H", 0.5, 0.8333, 0.2502], ["H", 0.6667, 0.6667, 0.2502], ["H", 0.6667, 0.1667, 0.2502], ["H", 0.8333, 0.5, 0.2502], ["H", 0.0, 0.8333, 0.2502], ["H", 1.0, 0.3333, 0.2502], ["Si", 0.5044, 0.2204, 0.8906], ["Ga", 0.8693, 0.3893, 0.7692], ["N", 0.3176, 0.6032, 0.7195], ["Si", 0.075, 0.9085, 0.6393], ["O", 0.662, 0.9371, 0.808], ["O", 0.1433, 0.1075, 0.7202], ["Ga", 0.0753, 0.6861, 0.7408], ["Ga", 0.6893, 0.795, 0.6876], ["O", 0.7012, 0.3716, 0.7631], ["O", 0.0083, 0.0409, 0.9623], ["O", 0.019, 0.3735, 0.8698], ["O", 0.5309, 0.0585, 0.7727], ["O", 0.1626, 0.8657, 0.6193], ["Si", 0.1642, 0.3319, 0.7919], ["Ga", 0.4511, 0.9155, 0.8891], ["O", 0.0202, 0.4867, 0.9611], ["Ga", 0.425, 0.9614, 0.6897], ["Si", 0.2091, 0.1231, 0.8861], ["O", 0.6933, 0.344, 0.9628], ["O", 0.1757, 0.0097, 0.9126], ["O", 0.4709, 0.4988, 0.62], ["Ga", 0.2235, 0.1244, 0.8256], ["Ga", 0.1765, 0.6431, 0.7952], ["O", 0.9684, 0.4912, 0.8001], ["O", 0.1696, 0.8874, 0.9591], ["O", 0.8305, 0.1987, 0.7674], ["O", 0.4874, 0.6848, 0.8275], ["O", 0.6299, 0.2697, 0.8684], ["O", 0.8626, 0.1939, 0.9641], ["O", 0.3793, 0.8209, 0.8078], ["O", 0.887, 0.1055, 0.7136], ["O", 0.707, 0.0317, 0.9267], ["O", 0.8067, 0.2583, 0.6685], ["N", 0.691, 0.9441, 0.6681], ["Ga", 0.5398, 0.3598, 0.9481], ["O", 0.259, 0.2696, 0.8028], ["Ga", 0.5697, 0.2074, 0.749], ["O", 0.3647, 0.6704, 0.6218], ["O", 0.4135, 0.3068, 0.7178], ["O", 0.5568, 0.5118, 0.9651], ["Ga", 0.6183, 0.5331, 0.6423], ["O", 0.131, 0.0228, 0.6642], ["Ga", 0.8859, 0.0691, 0.9367], ["O", 0.9673, 0.4736, 0.6223], ["Si", 0.6688, 0.1655, 0.8519], ["O", 0.3619, 0.16, 0.8724], ["O", 0.6627, 0.215, 0.7143], ["Si", 0.177, 0.4994, 0.9529], ["Ga", 0.8383, 0.8199, 0.7379], ["O", 0.2985, 0.6451, 0.9652], ["O", 0.5273, 0.0129, 0.8546], ["O", 0.0142, 0.1652, 0.6613], ["O", 0.9699, 0.9527, 0.6212], ["N", 0.2903, 0.0136, 0.8137], ["Ga", 0.0143, 0.0602, 0.6926], ["O", 0.8641, 0.8918, 0.9219], ["O", 0.535, 0.3405, 0.9117], ["Ga", 0.4576, 0.4197, 0.6882], ["Ga", 0.4849, 0.758, 0.7346], ["Ga", 0.3251, 0.0262, 0.9391], ["O", 0.9137, 0.7023, 0.7328], ["O", 0.631, 0.2737, 0.6191], ["Ga", 0.9533, 0.7142, 0.694], ["O", 0.1203, 0.7119, 0.7028], ["O", 0.9052, 0.9585, 0.7623], ["Ga", 0.4239, 0.6313, 0.909], ["Ga", 0.3009, 0.4975, 0.6393], ["O", 0.7785, 0.5975, 0.6206], ["Ga", 0.9364, 0.1273, 0.7511], ["Ga", 0.2303, 0.6359, 0.6884], ["Ga", 0.3388, 0.6506, 0.8487], ["O", 0.4599, 0.0718, 0.9092], ["O", 0.6541, 0.7562, 0.725], ["Ga", 0.4687, 0.2129, 0.643], ["O", 0.3361, 0.5364, 0.8761], ["Ga", 0.1926, 0.2071, 0.6446], ["O", 0.3874, 0.1853, 0.9614], ["Ga", 0.9841, 0.3226, 0.6456], ["Ga", 0.6894, 0.0952, 0.7926], ["Ga", 0.1729, 0.3821, 0.8915], ["Ga", 0.5119, 0.8335, 0.6406], ["Ga", 0.7203, 0.0843, 0.6986], ["O", 0.502, 0.7424, 0.7713], ["N", 0.8441, 0.1634, 0.621], ["O", 0.309, 0.7958, 0.8652], ["O", 0.6713, 0.8309, 0.6205], ["Si", 0.8913, 0.2632, 0.8914], ["O", 0.5309, 0.105, 0.6638], ["O", 0.8371, 0.3457, 0.9105], ["O", 0.2356, 0.2662, 0.8995], ["N", 0.3114, 0.1703, 0.623], ["Si", 0.5702, 0.9125, 0.9419], ["O", 0.488, 0.9741, 0.9615], ["Ga", 0.1883, 0.4809, 0.7449], ["O", 0.7301, 0.2216, 0.8217], ["O", 0.9838, 0.7584, 0.6558], ["Si", 0.516, 0.795, 0.8027], ["O", 0.3203, 0.0318, 0.702], ["O", 0.305, 0.3728, 0.6661], ["O", 0.0364, 0.2795, 0.8133], ["O", 0.8521, 0.5287, 0.679], ["O", 0.2137, 0.5111, 0.9201], ["O", 0.1552, 0.3391, 0.6203], ["O", 0.8864, 0.8572, 0.6963], ["O", 0.779, 0.1477, 0.8709], ["Ga", 0.8276, 0.9976, 0.6372], ["O", 0.3629, 0.1198, 0.7523], ["Si", 0.3027, 0.1391, 0.7219], ["Ga", 0.8409, 0.3321, 0.9474], ["O", 0.1122, 0.2865, 0.7585], ["Ga", 0.7068, 0.3407, 0.6847], ["N", 0.5724, 0.3737, 0.6659], ["O", 0.3715, 0.7978, 0.6696], ["O", 0.8547, 0.7239, 0.9599], ["O", 0.9793, 0.2121, 0.91], ["O", 0.5797, 0.616, 0.6734], ["Ga", 0.7106, 0.7287, 0.9388], ["Ga", 0.3279, 0.9659, 0.778], ["Ga", 0.0078, 0.4084, 0.8304], ["O", 0.5389, 0.9351, 0.7161], ["O", 0.0201, 0.4913, 0.744], ["O", 0.5769, 0.6199, 0.9151], ["O", 0.2343, 0.5028, 0.7837], ["O", 0.6324, 0.8271, 0.9619], ["N", 0.1968, 0.7759, 0.7688], ["N", 0.4576, 0.8094, 0.917], ["Ga", 0.6766, 0.1477, 0.6363], ["O", 0.5289, 0.9813, 0.6187], ["O", 0.1767, 0.3633, 0.9645], ["Ga", 0.3489, 0.9209, 0.8358], ["Ga", 0.9078, 0.5737, 0.6419], ["Ga", 0.0151, 0.8993, 0.9416], ["O", 0.1185, 0.0798, 0.8576], ["O", 0.17, 0.583, 0.8316], ["O", 0.1481, 0.4934, 0.662]]}, "structure_after_r2scan": {"lattice_angstrom": [[9.567, 5.524, 0.0], [-9.567, 5.524, 0.0], [0.0, 0.0, 48.162]], "sites_fractional": [["Ga", 0.9947, 0.4944, 0.5832], ["Ga", 0.1667, 0.8352, 0.5821], ["Ga", 0.9934, 0.9895, 0.5813], ["Ga", 0.1613, 0.3286, 0.5814], ["Ga", 0.3346, 0.6645, 0.583], ["Ga", 0.3292, 0.1647, 0.5849], ["Ga", 0.4924, 0.4947, 0.5821], ["Ga", 0.6629, 0.8283, 0.5822], ["Ga", 0.5007, 0.9947, 0.5813], ["Ga", 0.6597, 0.3228, 0.5818], ["Ga", 0.8214, 0.6544, 0.5822], ["Ga", 0.8339, 0.164, 0.5819], ["N", 0.1648, 0.6642, 0.5711], ["N", 0.3348, 0.0006, 0.5695], ["N", 0.16, 0.1597, 0.5697], ["N", 0.3274, 0.4957, 0.5688], ["N", 0.4971, 0.8268, 0.5682], ["N", 0.4962, 0.33, 0.5693], ["N", 0.6611, 0.6611, 0.5691], ["N", 0.8309, 0.9947, 0.5688], ["N", 0.6665, 0.1614, 0.568], ["N", 0.8283, 0.4924, 0.5694], ["N", 0.992, 0.8221, 0.5693], ["N", 0.9983, 0.3328, 0.5687], ["Ga", 0.1666, 0.6662, 0.5295], ["Ga", 0.3342, 0.0011, 0.529], ["Ga", 0.1665, 0.1659, 0.5289], ["Ga", 0.3328, 0.4999, 0.5286], ["Ga", 0.4997, 0.8325, 0.5283], ["Ga", 0.4994, 0.3327, 0.529], ["Ga", 0.666, 0.6661, 0.5286], ["Ga", 0.8329, 0.9995, 0.5285], ["Ga", 0.6668, 0.1661, 0.5283], ["Ga", 0.8327, 0.4988, 0.5288], ["Ga", 0.9987, 0.8316, 0.5286], ["Ga", 0.9997, 0.3335, 0.5285], ["N", 0.0, 0.5, 0.5153], ["N", 0.1667, 0.8333, 0.5153], ["N", 0.0, 0.0, 0.5153], ["N", 0.1667, 0.3333, 0.5153], ["N", 0.3333, 0.6667, 0.5153], ["N", 0.3333, 0.1667, 0.5153], ["N", 0.5, 0.5, 0.5153], ["N", 0.6667, 0.8333, 0.5153], ["N", 0.5, 0.0, 0.5153], ["N", 0.6667, 0.3333, 0.5153], ["N", 0.8333, 0.6667, 0.5153], ["N", 0.8333, 0.1667, 0.5153], ["Ga", 0.0, 0.5, 0.4747], ["Ga", 0.1667, 0.8333, 0.4747], ["Ga", 0.0, 0.0, 0.4747], ["Ga", 0.1667, 0.3333, 0.4747], ["Ga", 0.3333, 0.6667, 0.4747], ["Ga", 0.3333, 0.1667, 0.4747], ["Ga", 0.5, 0.5, 0.4747], ["Ga", 0.6667, 0.8333, 0.4747], ["Ga", 0.5, 0.0, 0.4747], ["Ga", 0.6667, 0.3333, 0.4747], ["Ga", 0.8333, 0.6667, 0.4747], ["Ga", 0.8333, 0.1667, 0.4747], ["N", 0.1667, 0.6667, 0.4614], ["N", 0.3333, 1.0, 0.4614], ["N", 0.1667, 0.1667, 0.4614], ["N", 0.3333, 0.5, 0.4614], ["N", 0.5, 0.8333, 0.4614], ["N", 0.5, 0.3333, 0.4614], ["N", 0.6667, 0.6667, 0.4614], ["N", 0.8333, 1.0, 0.4614], ["N", 0.6667, 0.1667, 0.4614], ["N", 0.8333, 0.5, 0.4614], ["N", 0.0, 0.8333, 0.4614], ["N", 1.0, 0.3333, 0.4614], ["Ga", 0.1667, 0.6667, 0.4208], ["Ga", 0.3333, 1.0, 0.4208], ["Ga", 0.1667, 0.1667, 0.4208], ["Ga", 0.3333, 0.5, 0.4208], ["Ga", 0.5, 0.8333, 0.4208], ["Ga", 0.5, 0.3333, 0.4208], ["Ga", 0.6667, 0.6667, 0.4208], ["Ga", 0.8333, 1.0, 0.4208], ["Ga", 0.6667, 0.1667, 0.4208], ["Ga", 0.8333, 0.5, 0.4208], ["Ga", 0.0, 0.8333, 0.4208], ["Ga", 1.0, 0.3333, 0.4208], ["N", 0.0, 0.5, 0.4075], ["N", 0.1667, 0.8333, 0.4075], ["N", 0.0, 0.0, 0.4075], ["N", 0.1667, 0.3333, 0.4075], ["N", 0.3333, 0.6667, 0.4075], ["N", 0.3333, 0.1667, 0.4075], ["N", 0.5, 0.5, 0.4075], ["N", 0.6667, 0.8333, 0.4075], ["N", 0.5, 0.0, 0.4075], ["N", 0.6667, 0.3333, 0.4075], ["N", 0.8333, 0.6667, 0.4075], ["N", 0.8333, 0.1667, 0.4075], ["Ga", 0.0, 0.5, 0.3669], ["Ga", 0.1667, 0.8333, 0.3669], ["Ga", 0.0, 0.0, 0.3669], ["Ga", 0.1667, 0.3333, 0.3669], ["Ga", 0.3333, 0.6667, 0.3669], ["Ga", 0.3333, 0.1667, 0.3669], ["Ga", 0.5, 0.5, 0.3669], ["Ga", 0.6667, 0.8333, 0.3669], ["Ga", 0.5, 0.0, 0.3669], ["Ga", 0.6667, 0.3333, 0.3669], ["Ga", 0.8333, 0.6667, 0.3669], ["Ga", 0.8333, 0.1667, 0.3669], ["N", 0.1667, 0.6667, 0.3536], ["N", 0.3333, 1.0, 0.3536], ["N", 0.1667, 0.1667, 0.3536], ["N", 0.3333, 0.5, 0.3536], ["N", 0.5, 0.8333, 0.3536], ["N", 0.5, 0.3333, 0.3536], ["N", 0.6667, 0.6667, 0.3536], ["N", 0.8333, 1.0, 0.3536], ["N", 0.6667, 0.1667, 0.3536], ["N", 0.8333, 0.5, 0.3536], ["N", 0.0, 0.8333, 0.3536], ["N", 1.0, 0.3333, 0.3536], ["H", 0.3333, 1.0, 0.3324], ["H", 0.1667, 0.1667, 0.3324], ["H", 0.3333, 0.5, 0.3324], ["H", 0.5, 0.8333, 0.3324], ["H", 0.6667, 0.6667, 0.3324], ["H", 0.6667, 0.1667, 0.3324], ["H", 0.8333, 0.5, 0.3324], ["H", 0.0, 0.8333, 0.3324], ["H", 1.0, 0.3333, 0.3324], ["Ga", 0.0059, 0.5053, 0.0009], ["Ga", 0.1689, 0.8424, 0.9981], ["Ga", 0.0028, 0.0096, 1.0], ["Ga", 0.1715, 0.3378, 0.0015], ["Ga", 0.3345, 0.669, 0.0017], ["Ga", 0.3404, 0.1718, 0.9996], ["Ga", 0.5059, 0.5047, 0.0008], ["Ga", 0.6644, 0.8356, 0.0008], ["Ga", 0.5019, 0.0015, 0.9997], ["Ga", 0.6723, 0.3379, 0.0012], ["Ga", 0.8361, 0.6765, 0.9976], ["Ga", 0.8397, 0.1729, 0.0016], ["N", 0.1673, 0.6757, 0.0131], ["N", 0.3365, 0.0034, 0.0126], ["N", 0.1737, 0.1715, 0.0131], ["N", 0.3401, 0.5045, 0.0145], ["N", 0.5001, 0.8361, 0.014], ["N", 0.5048, 0.3358, 0.0139], ["N", 0.6722, 0.6741, 0.0135], ["N", 0.8332, 0.0024, 0.0134], ["N", 0.6685, 0.1685, 0.0133], ["N", 0.8393, 0.5094, 0.0121], ["N", 0.0034, 0.8409, 0.0123], ["N", 0.0048, 0.3398, 0.015], ["Ga", 0.1664, 0.6684, 0.0537], ["Ga", 0.3334, 0.0, 0.0534], ["Ga", 0.168, 0.1673, 0.0538], ["Ga", 0.3345, 0.5005, 0.0543], ["Ga", 0.5001, 0.8338, 0.0542], ["Ga", 0.5001, 0.3333, 0.0541], ["Ga", 0.6679, 0.6677, 0.0537], ["Ga", 0.8333, 0.9999, 0.0539], ["Ga", 0.6664, 0.1665, 0.0539], ["Ga", 0.8345, 0.5022, 0.0534], ["Ga", 0.0004, 0.8339, 0.0531], ["Ga", 0.0008, 0.3344, 0.0546], ["N", 0.0, 0.5, 0.0672], ["N", 0.1667, 0.8333, 0.0672], ["N", 0.0, 0.0, 0.0672], ["N", 0.1667, 0.3333, 0.0672], ["N", 0.3333, 0.6667, 0.0672], ["N", 0.3333, 0.1667, 0.0672], ["N", 0.5, 0.5, 0.0672], ["N", 0.6667, 0.8333, 0.0672], ["N", 0.5, 0.0, 0.0672], ["N", 0.6667, 0.3333, 0.0672], ["N", 0.8333, 0.6667, 0.0672], ["N", 0.8333, 0.1667, 0.0672], ["Ga", 0.0, 0.5, 0.1078], ["Ga", 0.1667, 0.8333, 0.1078], ["Ga", 0.0, 0.0, 0.1078], ["Ga", 0.1667, 0.3333, 0.1078], ["Ga", 0.3333, 0.6667, 0.1078], ["Ga", 0.3333, 0.1667, 0.1078], ["Ga", 0.5, 0.5, 0.1078], ["Ga", 0.6667, 0.8333, 0.1078], ["Ga", 0.5, 0.0, 0.1078], ["Ga", 0.6667, 0.3333, 0.1078], ["Ga", 0.8333, 0.6667, 0.1078], ["Ga", 0.8333, 0.1667, 0.1078], ["N", 0.1667, 0.6667, 0.1211], ["N", 0.3333, 1.0, 0.1211], ["N", 0.1667, 0.1667, 0.1211], ["N", 0.3333, 0.5, 0.1211], ["N", 0.5, 0.8333, 0.1211], ["N", 0.5, 0.3333, 0.1211], ["N", 0.6667, 0.6667, 0.1211], ["N", 0.8333, 1.0, 0.1211], ["N", 0.6667, 0.1667, 0.1211], ["N", 0.8333, 0.5, 0.1211], ["N", 0.0, 0.8333, 0.1211], ["N", 1.0, 0.3333, 0.1211], ["Ga", 0.1667, 0.6667, 0.1618], ["Ga", 0.3333, 1.0, 0.1618], ["Ga", 0.1667, 0.1667, 0.1618], ["Ga", 0.3333, 0.5, 0.1618], ["Ga", 0.5, 0.8333, 0.1618], ["Ga", 0.5, 0.3333, 0.1618], ["Ga", 0.6667, 0.6667, 0.1618], ["Ga", 0.8333, 1.0, 0.1618], ["Ga", 0.6667, 0.1667, 0.1618], ["Ga", 0.8333, 0.5, 0.1618], ["Ga", 0.0, 0.8333, 0.1618], ["Ga", 1.0, 0.3333, 0.1618], ["N", 0.0, 0.5, 0.1751], ["N", 0.1667, 0.8333, 0.1751], ["N", 0.0, 0.0, 0.1751], ["N", 0.1667, 0.3333, 0.1751], ["N", 0.3333, 0.6667, 0.1751], ["N", 0.3333, 0.1667, 0.1751], ["N", 0.5, 0.5, 0.1751], ["N", 0.6667, 0.8333, 0.1751], ["N", 0.5, 0.0, 0.1751], ["N", 0.6667, 0.3333, 0.1751], ["N", 0.8333, 0.6667, 0.1751], ["N", 0.8333, 0.1667, 0.1751], ["Ga", 0.0, 0.5, 0.2157], ["Ga", 0.1667, 0.8333, 0.2157], ["Ga", 0.0, 0.0, 0.2157], ["Ga", 0.1667, 0.3333, 0.2157], ["Ga", 0.3333, 0.6667, 0.2157], ["Ga", 0.3333, 0.1667, 0.2157], ["Ga", 0.5, 0.5, 0.2157], ["Ga", 0.6667, 0.8333, 0.2157], ["Ga", 0.5, 0.0, 0.2157], ["Ga", 0.6667, 0.3333, 0.2157], ["Ga", 0.8333, 0.6667, 0.2157], ["Ga", 0.8333, 0.1667, 0.2157], ["N", 0.1667, 0.6667, 0.229], ["N", 0.3333, 1.0, 0.229], ["N", 0.1667, 0.1667, 0.229], ["N", 0.3333, 0.5, 0.229], ["N", 0.5, 0.8333, 0.229], ["N", 0.5, 0.3333, 0.229], ["N", 0.6667, 0.6667, 0.229], ["N", 0.8333, 1.0, 0.229], ["N", 0.6667, 0.1667, 0.229], ["N", 0.8333, 0.5, 0.229], ["N", 0.0, 0.8333, 0.229], ["N", 1.0, 0.3333, 0.229], ["H", 0.3333, 1.0, 0.2502], ["H", 0.1667, 0.1667, 0.2502], ["H", 0.3333, 0.5, 0.2502], ["H", 0.5, 0.8333, 0.2502], ["H", 0.6667, 0.6667, 0.2502], ["H", 0.6667, 0.1667, 0.2502], ["H", 0.8333, 0.5, 0.2502], ["H", 0.0, 0.8333, 0.2502], ["H", 1.0, 0.3333, 0.2502], ["Si", 0.5012, 0.2165, 0.8904], ["Ga", 0.87, 0.388, 0.7682], ["N", 0.3193, 0.6043, 0.7191], ["Si", 0.0757, 0.9103, 0.6393], ["O", 0.6616, 0.9341, 0.8084], ["O", 0.1432, 0.1021, 0.7203], ["Ga", 0.076, 0.685, 0.7406], ["Ga", 0.6903, 0.7957, 0.6875], ["O", 0.7017, 0.3696, 0.7621], ["O", 0.0063, 0.0394, 0.9622], ["O", 0.0146, 0.3682, 0.8693], ["O", 0.5343, 0.0581, 0.7735], ["O", 0.1626, 0.868, 0.619], ["Si", 0.1641, 0.3304, 0.7914], ["Ga", 0.4486, 0.9114, 0.8889], ["O", 0.0197, 0.4862, 0.9609], ["Ga", 0.4288, 0.9636, 0.6896], ["Si", 0.2056, 0.1179, 0.8854], ["O", 0.692, 0.3441, 0.9625], ["O", 0.1739, 0.0069, 0.9124], ["O", 0.4726, 0.4996, 0.6201], ["Ga", 0.2212, 0.1199, 0.8251], ["Ga", 0.1737, 0.6394, 0.7953], ["O", 0.9674, 0.4882, 0.7992], ["O", 0.1683, 0.8872, 0.9592], ["O", 0.8309, 0.1969, 0.7674], ["O", 0.4835, 0.6803, 0.8273], ["O", 0.6274, 0.2655, 0.8684], ["O", 0.8608, 0.1938, 0.9641], ["O", 0.3786, 0.8192, 0.8078], ["O", 0.8895, 0.1066, 0.7134], ["O", 0.7053, 0.0303, 0.9268], ["O", 0.8104, 0.2619, 0.6682], ["N", 0.6935, 0.946, 0.6681], ["Ga", 0.5373, 0.3582, 0.9477], ["O", 0.2575, 0.2664, 0.8025], ["Ga", 0.5715, 0.2029, 0.7489], ["O", 0.3666, 0.6711, 0.6216], ["O", 0.4106, 0.3089, 0.7184], ["O", 0.551, 0.5087, 0.9646], ["Ga", 0.6183, 0.5318, 0.6426], ["O", 0.1312, 0.024, 0.6641], ["Ga", 0.8844, 0.0687, 0.9368], ["O", 0.9684, 0.4753, 0.6222], ["Si", 0.6688, 0.1617, 0.8526], ["O", 0.3591, 0.1549, 0.8721], ["O", 0.6647, 0.214, 0.714], ["Si", 0.176, 0.498, 0.9526], ["Ga", 0.8383, 0.8184, 0.7378], ["O", 0.2981, 0.6433, 0.965], ["O", 0.526, 0.01, 0.8543], ["O", 0.0154, 0.1669, 0.6613], ["O", 0.971, 0.9546, 0.6211], ["N", 0.2887, 0.0104, 0.8131], ["Ga", 0.0156, 0.0605, 0.6926], ["O", 0.8638, 0.8926, 0.9215], ["O", 0.5306, 0.3369, 0.9113], ["Ga", 0.4587, 0.4207, 0.6886], ["Ga", 0.4857, 0.758, 0.7345], ["Ga", 0.3236, 0.0243, 0.9389], ["O", 0.9144, 0.7017, 0.7326], ["O", 0.6314, 0.2745, 0.6191], ["Ga", 0.9549, 0.7156, 0.6939], ["O", 0.1227, 0.7149, 0.7025], ["O", 0.9052, 0.9575, 0.7619], ["Ga", 0.4217, 0.6284, 0.9088], ["Ga", 0.3018, 0.4989, 0.6396], ["O", 0.779, 0.5981, 0.6207], ["Ga", 0.9375, 0.1267, 0.751], ["Ga", 0.2323, 0.6385, 0.6884], ["Ga", 0.3352, 0.6471, 0.8485], ["O", 0.4574, 0.0684, 0.909], ["O", 0.6551, 0.757, 0.7248], ["Ga", 0.4698, 0.2126, 0.6435], ["O", 0.334, 0.5337, 0.8759], ["Ga", 0.1946, 0.2091, 0.6449], ["O", 0.386, 0.1834, 0.9612], ["Ga", 0.9855, 0.3233, 0.6458], ["Ga", 0.6933, 0.0942, 0.7933], ["Ga", 0.1704, 0.3797, 0.8911], ["Ga", 0.5141, 0.835, 0.6405], ["Ga", 0.7225, 0.0847, 0.6986], ["O", 0.502, 0.7425, 0.7712], ["N", 0.8462, 0.1648, 0.6209], ["O", 0.3065, 0.793, 0.865], ["O", 0.6729, 0.8329, 0.6204], ["Si", 0.8901, 0.2625, 0.8917], ["O", 0.5341, 0.1051, 0.6634], ["O", 0.8373, 0.3471, 0.9104], ["O", 0.2304, 0.261, 0.8983], ["N", 0.3135, 0.1725, 0.6232], ["Si", 0.5683, 0.9103, 0.9418], ["O", 0.4858, 0.9714, 0.9614], ["Ga", 0.1904, 0.482, 0.7446], ["O", 0.7397, 0.221, 0.8229], ["O", 0.9857, 0.7599, 0.6556], ["Si", 0.5149, 0.7928, 0.8028], ["O", 0.3268, 0.0404, 0.7], ["O", 0.3072, 0.3743, 0.6662], ["O", 0.0357, 0.2773, 0.8127], ["O", 0.8534, 0.5302, 0.679], ["O", 0.2114, 0.5085, 0.9199], ["O", 0.1575, 0.341, 0.6203], ["O", 0.8869, 0.8576, 0.6961], ["O", 0.7745, 0.1416, 0.8725], ["Ga", 0.829, 0.9995, 0.6374], ["O", 0.3661, 0.1145, 0.7513], ["Si", 0.3049, 0.1398, 0.7216], ["Ga", 0.8403, 0.3323, 0.9473], ["O", 0.1129, 0.2856, 0.758], ["Ga", 0.7099, 0.342, 0.6848], ["N", 0.5735, 0.374, 0.6664], ["O", 0.3744, 0.7995, 0.6694], ["O", 0.8529, 0.7245, 0.9598], ["O", 0.9789, 0.2137, 0.9106], ["O", 0.5804, 0.6169, 0.6734], ["Ga", 0.7106, 0.7297, 0.938], ["Ga", 0.3302, 0.9617, 0.7779], ["Ga", 0.0011, 0.4026, 0.8298], ["O", 0.5402, 0.9355, 0.7161], ["O", 0.0209, 0.4899, 0.7431], ["O", 0.5771, 0.6202, 0.9144], ["O", 0.2341, 0.5013, 0.7834], ["O", 0.6315, 0.8257, 0.9617], ["N", 0.1986, 0.7724, 0.7685], ["N", 0.4564, 0.8069, 0.9168], ["Ga", 0.6794, 0.1502, 0.6361], ["O", 0.5322, 0.9824, 0.6184], ["O", 0.1753, 0.3619, 0.9644], ["Ga", 0.3465, 0.9186, 0.8357], ["Ga", 0.9092, 0.5753, 0.642], ["Ga", 0.0146, 0.8992, 0.9412], ["O", 0.1152, 0.0718, 0.857], ["O", 0.1656, 0.5772, 0.8316], ["O", 0.1494, 0.4956, 0.6619]]}, "definitions": "The barrier for holes is the channel's valence edge less the insulator's, and that for electrons is the insulator's conduction edge less the channel's. By our own rule, the glass's valence edge passes over one filled level for every 20 anions, which in oxides usually puts it 0.2 to 0.7 eV under the highest, and with nitrogen can put it further. Its conduction edge passes over up to as many empty levels that are spread over fewer than ten atoms.", "run_times": ["r²SCAN and HSE06 on the channel's crystal (4 atoms): 11 s on 16 vCPUs (Intel Xeon).", "melt, quench and vibrations of the glass with PET-MAD, 6 runs (126 atoms): 2,310 to 6,948 s each on 4 vCPUs (AMD EPYC).", "r²SCAN relaxation of the glass in the DFT code, 6 runs (126 atoms): 260 to 411 s each on 16 vCPUs (Intel Xeon).", "levels of the glass in the DFT code, once with HSE06 and twice with dielectric-dependent PBE0, 6 runs (126 atoms): 639 to 1,216 s each on 16 vCPUs (Intel Xeon).", "melt and quench of the insulator on the channel with PET-MAD, 10 runs (303 atoms): 795 to 1,922 s each on 16 vCPUs (AMD EPYC, Intel Xeon).", "r²SCAN relaxation of the stack in the DFT code, 10 runs (393 atoms): 368 to 1,239 s each on 16 vCPUs (Intel Xeon)."]}